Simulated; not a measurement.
{"material": "amorphous SiO₂/largely crystalline HfO₂ with an oxide layer of 75% Ti and 25% Be", "family": "dipole layers between amorphous silica and largely crystalline hafnia", "design": {"dopant": "Ti", "codopant": "Be", "share": 25}, "added_cations_1e14_per_cm2": {"Be": 1.81, "Ti": 5.44}, "method": "Learned potentials made this structure. NEP89 quenched the two films, and PET-MAD relaxed them, and then, with every mass set to 25 u, melted the middle of the stack at 5000 K, held it at 3200 K for 4.5 ps, cooled it to 1400 K in 9 ps and then to 100 K, and relaxed it. r²SCAN at 500 eV (PAW, Γ point, dipole correction) then relaxed it for up to 12 steps, towards 0.12 eV/Å. Atoms tagged 0 stayed where the potentials put them, and those tagged 2 moved as one body. The undoped stacks' and crystalline oxides' values were calculated beforehand in the DFT code, with the same PAW files. A threshold shift is the vacuum step of a blank, which is the same stack with a layer of HfO₂, less this stack's.", "check_against_measurements": "This method missed its check: for six elements, differences between mean shifts were 0.32 V off, where 0.25 was allowed and predicting no change gives 0.44. That supports a large change's direction, and not its size. The other quantities are unchecked. No measured shift was compared for Be. Measured with Ti alone, in other stacks: about +0.25 V for 1 nm of its oxide (Maeng et al., Applied Physics Letters 96, 082905, 2010).", "limits": "There is no silicon channel, gate metal or fixed charge, and the layer was put at the interface by hand. The potentials have no explicit long-range electrostatics. PET-MAD's energies favour large dipoles more than r²SCAN's do, so it probably exaggerates differences between layers. The slab's free faces can set its gap. The melt's height is fixed by an assumed volume for each oxide, which the added thickness mostly repeats.", "note": "This is one small glass. Its step scatters from glass to glass by 0.6 to 1.2 V, depending on the layer, so only the mean of many is a prediction. A state's shares are as the DFT code divides it among the atoms, and another division would give other shares.", "zero_of_the_shifts": "The blank only adds HfO₂ to HfO₂, which should shift nothing, yet its vacuum step lies 0.26 ± 0.05 V from that of the stack with no layer, for an unknown cause. So the zero of these shifts is unsure by about that much, and those from the blank were mostly more negative than the measured ones. This layer's mean shift is negative from the blank and positive from the stack with no layer, so the calculation doesn't show which way it moves a threshold.", "threshold_shift_of_all_cells_V": {"mean": -0.066, "standard_error": 0.066, "cells": 126, "mean_from_the_stack_with_no_layer": 0.199}, "r2SCAN": {"vacuum_step_hafnia_less_silica_eV": -1.303, "slab_gap_eV": 3.113, "highest_filled_state_shares": {"Si": 0.0, "O": 0.94, "Hf": 0.04, "Ti": 0.01, "Be": 0.0}, "lowest_empty_state_shares": {"Si": 0.0, "O": 0.2, "Hf": 0.02, "Ti": 0.77, "Be": 0.0}, "threshold_shift_V": -0.614, "largest_force_left_eV_per_angstrom": 0.065, "dopants": {"Be": {"effective_coordination_number": 3.23, "oxygen_bond_angstrom": 1.599, "share_of_its_oxygens_on_Si": 0.14, "share_of_its_oxygens_on_Hf": 0.71}, "Ti": {"effective_coordination_number": 4.44, "oxygen_bond_angstrom": 1.879, "share_of_its_oxygens_on_Si": 0.32, "share_of_its_oxygens_on_Hf": 0.68}}, "Si_O_Si_bridges": 41, "oxygens_on_one_Si": 13, "O_O_bonds": 0}, "structure_from_the_learned_potentials": {"cell_angstrom": [10.5, 10.5, 28.0], "elements": "Si Si O O Si O Si O O O O O Si O O O Si O O O O Si O O Si O O O O O Si O O O O O O Si O O Si O O O Si O O O O O O Si O Si O O O Si O Si Si O Si Si Si Si Si O Si O Si O O O O Hf O Hf O O Hf O O Hf Hf Hf O Hf Hf O Hf O O O O O O O O Hf Hf O O O Hf Hf O Hf O O O O O Hf O O Hf Hf O O O Hf O O O O O Hf O O O Hf Hf O O O O Hf Hf Hf O O O O O O O O O Ti O O O Be Ti Ti Be O Ti O O Ti O Ti O O", "tags": "1110110010101001010011110011100110001110111001110010000001111010000001102221222211111211211112222121222122122211211222111121112111222122112121211111111111111111111111", "positions_angstrom": [[9.879, 4.042, 14.314], [0.765, 3.756, 11.534], [1.35, 5.276, 11.506], [8.092, 8.083, 7.481], [0.099, 2.402, 8.762], [9.649, 7.617, 12.232], [3.524, 4.917, 7.506], [3.116, 3.634, 6.562], [5.031, 1.713, 8.775], [4.098, 6.416, 5.014], [8.072, 4.138, 10.806], [0.769, 2.7, 5.585], [3.387, 0.726, 14.134], [2.774, 8.664, 5.984], [2.64, 6.227, 7.147], [8.496, 9.572, 10.732], [5.498, 5.743, 5.647], [0.202, 3.386, 10.06], [1.29, 6.825, 5.059], [4.812, 10.078, 5.578], [4.735, 9.909, 10.32], [4.377, 4.73, 10.421], [10.291, 3.7, 12.793], [6.83, 2.444, 12.49], [6.309, 0.128, 5.773], [5.06, 5.32, 7.153], [2.808, 8.642, 11.934], [4.305, 3.259, 11.198], [3.431, 4.603, 9.093], [6.863, 2.955, 7.216], [2.055, 2.389, 6.541], [7.35, 1.919, 9.658], [2.935, 1.2, 10.092], [10.346, 6.828, 7.4], [1.585, 2.335, 8.1], [8.13, 5.674, 8.494], [3.338, 2.281, 14.344], [9.615, 0.305, 10.701], [9.011, 1.586, 11.511], [6.619, 6.899, 5.59], [3.255, 2.051, 11.412], [10.035, 0.939, 9.229], [5.872, 5.006, 9.873], [3.594, 10.123, 8.013], [2.75, 7.057, 5.753], [3.95, 5.923, 11.417], [7.552, 6.858, 10.798], [9.697, 7.606, 9.648], [6.418, 1.572, 5.013], [9.166, 7.465, 5.159], [0.429, 10.244, 11.423], [3.431, 10.082, 6.407], [10.021, 4.987, 5.648], [7.791, 7.989, 5.873], [2.642, 0.963, 6.043], [6.151, 4.342, 5.039], [6.517, 0.387, 7.358], [4.13, 9.532, 11.77], [0.487, 3.91, 15.487], [4.112, 0.479, 9.245], [7.754, 2.553, 11.142], [9.66, 3.036, 7.568], [7.424, 5.409, 9.994], [9.029, 7.041, 8.32], [10.364, 6.546, 5.789], [6.956, 3.012, 5.583], [6.589, 1.735, 8.243], [8.534, 3.008, 5.186], [9.867, 3.431, 5.994], [1.894, 2.659, 11.956], [8.778, 7.963, 10.926], [7.341, 9.453, 5.32], [5.968, 7.432, 22.981], [8.36, 9.18, 20.973], [3.16, 0.431, 22.928], [5.457, 4.137, 17.223], [5.639, 2.181, 21.17], [9.777, 0.428, 21.459], [5.968, 0.432, 22.981], [3.111, 9.182, 20.971], [0.905, 9.219, 13.042], [5.294, 9.014, 12.749], [4.554, 7.342, 15.06], [3.118, 2.327, 18.804], [0.188, 3.75, 17.488], [7.112, 9.18, 22.558], [9.539, 7.344, 19.375], [8.142, 2.111, 18.91], [4.526, 7.431, 21.454], [2.028, 10.398, 14.168], [2.991, 9.116, 18.899], [6.883, 0.739, 18.216], [1.291, 9.492, 17.852], [5.639, 5.68, 21.169], [3.11, 2.182, 20.972], [0.718, 0.428, 22.984], [3.11, 5.684, 20.972], [4.419, 9.273, 17.484], [8.408, 3.932, 22.933], [8.194, 5.595, 18.789], [1.864, 5.678, 22.559], [5.968, 3.932, 22.982], [0.389, 9.18, 21.171], [1.848, 6.518, 16.715], [7.113, 5.68, 22.559], [1.863, 2.179, 22.559], [9.662, 7.727, 15.828], [7.113, 2.18, 22.559], [0.718, 3.929, 22.987], [3.159, 3.931, 22.927], [2.887, 5.142, 13.926], [4.334, 7.484, 19.336], [8.36, 2.182, 20.974], [5.735, 7.559, 17.674], [9.643, 9.354, 14.005], [3.16, 7.432, 22.93], [9.776, 7.429, 21.459], [4.527, 3.932, 21.455], [3.75, 0.466, 19.364], [6.977, 3.77, 18.609], [4.326, 6.029, 17.344], [2.918, 5.799, 18.86], [0.388, 5.679, 21.172], [1.38, 7.32, 13.624], [7.401, 7.904, 14.177], [7.158, 7.601, 19.009], [0.388, 2.179, 21.174], [5.564, 0.385, 16.823], [4.297, 4.041, 19.202], [9.642, 0.663, 19.384], [0.72, 7.429, 22.984], [1.865, 9.178, 22.558], [9.776, 3.929, 21.46], [9.116, 9.188, 17.813], [8.409, 7.431, 22.933], [8.409, 0.43, 22.932], [4.544, 2.1, 17.371], [0.144, 7.601, 17.656], [4.528, 0.432, 21.456], [8.639, 9.597, 15.771], [5.638, 9.182, 21.168], [9.468, 3.922, 19.356], [8.36, 5.683, 20.974], [1.735, 7.375, 19.105], [6.16, 3.287, 15.529], [9.209, 5.521, 14.249], [7.155, 0.643, 15.266], [3.576, 4.271, 16.048], [4.594, 10.444, 14.914], [0.074, 0.473, 17.75], [10.114, 0.332, 16.055], [6.564, 8.939, 16.331], [6.78, 5.812, 17.23], [3.147, 3.716, 14.67], [9.15, 7.306, 14.054], [7.121, 2.305, 14.373], [8.422, 8.569, 19.209], [1.804, 4.155, 18.656], [2.447, 6.295, 12.495], [3.791, 0.706, 12.408], [8.729, 2.936, 14.617], [5.696, 8.597, 14.482], [9.78, 5.622, 17.518], [3.202, 6.063, 15.65], [1.42, 1.809, 17.849], [9.363, 2.274, 17.377]]}, "structure_after_r2SCAN": {"cell_angstrom": [10.5, 10.5, 28.0], "elements": "Si Si O O Si O Si O O O O O Si O O O Si O O O O Si O O Si O O O O O Si O O O O O O Si O O Si O O O Si O O O O O O Si O Si O O O Si O Si Si O Si Si Si Si Si O Si O Si O O O O Hf O Hf O O Hf O O Hf Hf Hf O Hf Hf O Hf O O O O O O O O Hf Hf O O O Hf Hf O Hf O O O O O Hf O O Hf Hf O O O Hf O O O O O Hf O O O Hf Hf O O O O Hf Hf Hf O O O O O O O O O Ti O O O Be Ti Ti Be O Ti O O Ti O Ti O O", "tags": "1110110010101001010011110011100110001110111001110010000001111010000001102221222211111211211112222121222122122211211222111121112111222122112121211111111111111111111111", "positions_angstrom": [[9.716, 4.371, 14.186], [0.743, 3.967, 11.464], [1.38, 5.47, 11.397], [8.092, 8.083, 7.481], [0.107, 2.46, 8.772], [9.791, 7.729, 12.254], [3.524, 4.917, 7.506], [3.116, 3.634, 6.562], [5.01, 1.779, 8.714], [4.098, 6.416, 5.014], [8.084, 4.145, 10.782], [0.769, 2.7, 5.585], [3.275, 0.948, 14.057], [2.774, 8.664, 5.984], [2.64, 6.227, 7.147], [8.577, 9.599, 10.749], [5.498, 5.743, 5.647], [0.186, 3.527, 10.005], [1.29, 6.825, 5.059], [4.812, 10.078, 5.578], [4.696, 10.045, 10.296], [4.402, 4.809, 10.393], [10.243, 4.018, 12.705], [6.717, 2.538, 12.408], [6.309, 0.128, 5.773], [5.06, 5.32, 7.153], [2.725, 8.746, 11.821], [4.269, 3.365, 11.19], [3.434, 4.642, 9.094], [6.863, 2.955, 7.216], [2.055, 2.389, 6.541], [7.329, 1.899, 9.664], [2.892, 1.32, 10.025], [10.346, 6.828, 7.4], [1.585, 2.335, 8.1], [8.13, 5.674, 8.494], [3.25, 2.496, 14.29], [9.641, 0.379, 10.757], [8.976, 1.635, 11.558], [6.619, 6.899, 5.59], [3.174, 2.192, 11.34], [10.053, 1.018, 9.293], [5.902, 5.07, 9.877], [3.594, 10.123, 8.013], [2.75, 7.057, 5.753], [4.016, 6.062, 11.338], [7.672, 6.86, 10.853], [9.741, 7.616, 9.629], [6.418, 1.572, 5.013], [9.166, 7.465, 5.159], [0.472, 10.365, 11.486], [3.431, 10.082, 6.407], [10.021, 4.987, 5.648], [7.791, 7.989, 5.873], [2.642, 0.963, 6.043], [6.151, 4.342, 5.039], [6.517, 0.387, 7.358], [4.023, 9.683, 11.708], [0.294, 4.335, 15.384], [4.066, 0.574, 9.198], [7.722, 2.579, 11.126], [9.66, 3.036, 7.568], [7.461, 5.436, 10.008], [9.029, 7.041, 8.32], [10.364, 6.546, 5.789], [6.956, 3.012, 5.583], [6.589, 1.735, 8.243], [8.534, 3.008, 5.186], [9.867, 3.431, 5.994], [1.824, 2.823, 11.887], [8.886, 7.995, 10.935], [7.341, 9.453, 5.32], [5.708, 7.896, 22.824], [8.101, 9.645, 20.817], [2.901, 0.896, 22.772], [5.217, 4.584, 17.058], [5.379, 2.646, 21.014], [9.518, 0.892, 21.303], [5.708, 0.897, 22.825], [2.851, 9.647, 20.815], [0.913, 9.286, 13.073], [5.17, 9.197, 12.693], [4.41, 7.659, 15.022], [2.894, 2.78, 18.638], [-0.035, 4.19, 17.385], [6.852, 9.645, 22.402], [9.287, 7.815, 19.229], [7.922, 2.558, 18.766], [4.266, 7.896, 21.298], [1.952, 10.569, 14.152], [2.75, 9.569, 18.747], [6.667, 1.134, 18.168], [1.063, 9.928, 17.679], [5.379, 6.145, 21.012], [2.85, 2.647, 20.816], [0.459, 0.893, 22.828], [2.85, 6.149, 20.816], [4.207, 9.719, 17.359], [8.149, 4.397, 22.777], [7.938, 6.035, 18.635], [1.604, 6.143, 22.403], [5.708, 4.397, 22.826], [0.129, 9.645, 21.015], [1.606, 6.853, 16.645], [6.853, 6.145, 22.403], [1.604, 2.644, 22.403], [9.43, 8.032, 15.759], [6.853, 2.645, 22.403], [0.458, 4.394, 22.831], [2.899, 4.396, 22.771], [2.939, 5.268, 13.716], [4.078, 7.923, 19.175], [8.1, 2.647, 20.818], [5.468, 7.969, 17.532], [9.635, 9.534, 13.941], [2.9, 7.896, 22.774], [9.516, 7.894, 21.303], [4.267, 4.397, 21.299], [3.504, 0.92, 19.204], [6.748, 4.2, 18.431], [4.07, 6.444, 17.175], [2.676, 6.234, 18.682], [0.128, 6.144, 21.016], [1.767, 7.468, 13.852], [7.279, 8.362, 14.1], [6.911, 8.04, 18.852], [0.128, 2.644, 21.018], [5.387, 0.809, 16.756], [4.064, 4.498, 19.036], [9.431, 1.113, 19.22], [0.46, 7.894, 22.828], [1.605, 9.643, 22.402], [9.516, 4.394, 21.304], [8.886, 9.636, 17.643], [8.149, 7.896, 22.777], [8.15, 0.894, 22.775], [4.373, 2.526, 17.245], [-0.058, 8.027, 17.568], [4.268, 0.897, 21.3], [8.447, 9.952, 15.632], [5.378, 9.647, 21.012], [9.223, 4.354, 19.21], [8.1, 6.148, 20.818], [1.499, 7.825, 18.981], [5.954, 3.731, 15.345], [8.964, 5.808, 14.125], [6.985, 1.065, 15.258], [3.298, 4.633, 15.956], [4.51, 10.703, 14.808], [-0.166, 0.93, 17.562], [9.868, 0.754, 15.862], [6.381, 9.331, 16.234], [6.544, 6.247, 17.076], [3.125, 3.956, 14.59], [8.928, 7.607, 14.024], [6.946, 2.658, 14.291], [8.165, 9.01, 19.042], [1.566, 4.574, 18.56], [2.536, 6.449, 12.373], [3.654, 0.852, 12.347], [8.585, 3.244, 14.455], [5.503, 8.927, 14.46], [9.543, 6.049, 17.42], [2.868, 6.445, 15.416], [1.2, 2.247, 17.68], [9.142, 2.709, 17.224]]}, "run_times": ["melt and quench of 2 cells with the learned potential PET-MAD, 64 runs (166 atoms): 2,324 to 5,666 s each on 4 vCPUs (AMD EPYC, Intel Xeon).", "r²SCAN relaxation, 128 runs (166 atoms): 115 to 806 s each on 16 vCPUs (AMD EPYC, Intel Xeon).", "HSE06 single point, 4 runs (166 atoms): 637 to 804 s each on 16 vCPUs (AMD EPYC, Intel Xeon)."]}